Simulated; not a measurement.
{"formula": "Li3BO3", "space_group": "P2_1/c", "property": "point defect", "of": {"defect": "interstitial O"}, "method": {"name": "HSE06 supercell at one k-point, with the atoms held where r²SCAN left them after a search in PBEsol, and corrected for its size", "program": "VASP 6.6.1, with our DFT code for the band gap and the permittivities, and pydefect 0.10.1 for the correction"}, "notes": ["Charges from +2 to −2 were calculated, in a supercell of 112 atoms whose images lie 9.5 Å apart. There, at one mean-value k-point, away from Γ, VASP relaxed 17 defect structures with PBEsol, and then, with r²SCAN, the best at each charge that the defect held. A relaxation stops, often at its first step in the second functional, once it is predicted to gain under 4 meV more in the first or 8 meV in the second, and that gain is counted. One that runs out of steps may have up to 50 meV left. The size correction (after Kumagai and Oba) uses a static permittivity of 5.3 to 8.5 by axis.", "Each charge's spin was chosen at a k-point that splits degenerate levels, and in PBEsol unless another came close there, so a higher one may be the true one. Only its likeliest places were calculated, so a lower one may have been missed. Only the nearest neighbours are listed, so longer bonds may be left out.", "The remaining notes are on the crystal's structure and ground state.", "The gap in r²SCAN is typically 20 to 30% too narrow, by our tests."], "caution": "Some of these results are doubtful; see the notes after them.", "structure": {"cell": {"a": 3.24, "b": 9.143, "c": 8.272, "beta": 101}, "sites": [["Li", "4e", 0.0087, 0.2324, 0.4826], ["Li", "4e", 0.2239, 0.0231, 0.8879], ["Li", "4e", 0.4076, 0.5729, 0.8671], ["B", "4e", 0.302, 0.1861, 0.2458], ["O", "4e", 0.1363, 0.1736, 0.7215], ["O", "4e", 0.2725, 0.0935, 0.1118], ["O", "4e", 0.4728, 0.1375, 0.4015]], "relaxed_in": "r²SCAN", "starting_structure": "a measured one from the Crystallography Open Database"}, "values": {"host_band_gap_eV": 7.27, "stable_charges": [1, 0, -2], "transition_levels": [{"charges": "+1/0", "above_valence_band_eV": 0.35, "below_conduction_band_eV": 6.92}, {"charges": "0/-2", "above_valence_band_eV": 3.18, "below_conduction_band_eV": 4.09}]}, "ground_state": {"method": "r²SCAN", "program": "our DFT code", "energy_above_hull_meV_per_atom": 0, "magnetic_order": "none"}, "notes_on_the_results": {"notes": ["VASP then ran HSE06 on four of the defect's structures and on the perfect cell, with the atoms held. Those are the states that were stable in r²SCAN or might become so, and the hybrid hasn't tested any other charge. The valence-band top is the perfect cell's highest level, moved by r²SCAN's step from its k-point to the true top, and the gap of 7.3 eV is HSE06's by our DFT code.", "As the Fermi level rises through the gap, the defect's charge goes from +1 to 0, then −2. (+1/0) lies 0.35 eV above the valence-band top and 6.92 eV below the conduction-band bottom. (0/−2) lies 3.18 eV above the valence-band top and 4.09 eV below the conduction-band bottom. It takes more than one electron at once (negative U), and there the charge −1 lies 0.26 eV higher.", "Counting from the valence-band top, the study from r²SCAN's energies, in the same gap, has (+1/0) at 0.66 eV; (0/−2) at 3.17 eV.", "At a charge of −2, it has 2 B at 1.53 to 1.62 Å and 4 Li at 1.91 to 2.26 Å, and one O atom has moved 1.4 Å away from it. At a charge of 0, it has 1 B at 1.41 Å, 1 O at 1.45 Å and 2 Li at 1.89 to 1.97 Å, and one O atom has moved 0.8 Å away from it. At a charge of +1, with one unpaired electron and 76% of the atoms' spin on two O, it has 1 O at 1.39 Å.", "At a charge of +1, HSE06 leaves a force of 2.3 eV/Å, net of any in the perfect cell, on an atom, so that state might gain up to some tenths of an eV by relaxing.", "In the study in r²SCAN, the last hole at a charge of +1 is bound hardly more deeply, if at all, than one that traps itself in the perfect crystal, which gains 0.97 eV with its self-interaction avoided. So it may belong or pass to the host, and that charge may not be stable. HSE06 often makes so wide a gap too narrow, by a few tenths of an eV or, in the widest, by over 2 eV, so levels may lie further from one edge or both than is given, and one just inside the true gap may be missed."], "on_the_method": {"known_error": "This sort of defect wasn't checked systematically, but donors' levels deeper than 0.1 eV were 0.3 eV from measured ones on average, and anion vacancies' 0.5 eV."}}, "run_times": {"this_property": ["Our DFT code, r²SCAN single point (28 atoms, 48 k-points): 10 s on 4 vCPUs (AMD EPYC).", "Our DFT code, HSE06 single point (28 atoms, 20 k-points): 38 s on 16 vCPUs (AMD EPYC).", "Our DFT code, r²SCAN single point with band energies (28 atoms, 108 k-points, bands at 4 k-points): 7 s on 16 vCPUs (AMD EPYC).", "Our DFT code, r²SCAN DFPT Γ-point phonons, permittivity and Born charges with their ground state (28 atoms, 48 k-points, further k-points of its own for the field's response): 37 s on 16 vCPUs (AMD EPYC).", "pydefect, finite-size charge corrections, 19 runs: 2 to 3 s each on 4 vCPUs, summing to 47 s.", "Its runs, timed or not, include those on the perfect crystal, and the semilocal search for the defect's structures."]}}